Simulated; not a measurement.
{"formula": "La4Rh3", "space_group": "I-43d", "property": "phonon-limited electrical resistivity", "method": {"name": "An attempt at harmonic phonons and their coupling to the electrons by linear response in r²SCAN, without spin–orbit coupling, and then at the Boltzmann equation, whose result our own script scales to the converged plasma energy", "program": "dft"}, "notes": ["The DFT code relaxed the crystal again in r²SCAN, where its volume is the same. Linear response gave its harmonic phonons and their coupling to the electrons, on a mesh that stands for a supercell 16 Å wide. The electrons' smearing of 0.4 eV, with which the phonons were calculated, can hide a weak charge-density wave. For the sums over the Fermi surface, the phonons and their coupling were interpolated onto a much denser mesh."], "caution": "Some of these results are doubtful; see the notes after them.", "values": {"resistivity_300K_microohm_cm": null}, "structure": {"cell": {"a": 8.989}, "sites": [["La", "16c", 0.0535, 0.0535, 0.0535], ["Rh", "12a", 0.375, 0, 0.25]], "relaxed_in": "r²SCAN", "starting_structure": "a measured one from the Crystallography Open Database"}, "ground_state": {"method": "r²SCAN", "program": "dft", "energy_above_hull_meV_per_atom": 0, "magnetic_order": "none"}, "notes_on_the_results": {"notes": ["No value is given. Its Fermi surface has features that are too fine for the mesh. There were 3 runs, in which the phonons' mesh, the k-points and the Fermi surface's mesh stood for supercells of the following widths. At 16, 31 and 93 Å, the Fermi surface wasn't well resolved, and λ was 1.25. At 16, 31 and 125 Å, the same happened. At 16, 31 and 171 Å, the same happened. No larger mesh was tried, by our limits on a calculation's memory and time.", "The run's numbers follow all the same. They may be far off.", "By the Boltzmann equation, phonons give a perfect crystal 160 μΩ cm at 300 K.", "Carriers, in r²SCAN: a plasma energy of 2.42 eV, 1.10 states per eV per atom at the Fermi level, and a root mean square speed of 0.23 × 10⁶ m/s. The density of states is averaged over much less than 0.1 eV, and a mean over that range differs from it.", "Scattering: λ = 1.25, and λ_tr = 1.25 with each collision counted by how much it turns the current. Half of λ_tr comes from phonons under 7.1 meV. The lifetime, by Drude's formula, is 5.23 fs.", "In μΩ cm, the resistivity is 1207 λ_tr over the square of the plasma energy in eV, times 0.99 for how fully 300 K excites the phonons, and times 0.63 for the rest: the current favours the states that scatter least, and the bands change within kT of the Fermi level. With only the temperature and the phonons' excitation changed, as in Ziman's formula, it rises by 0.340% per K at 300 K, and falls to 36.3 μΩ cm at 77 K, where that formula errs high. Half of the resistivity at 77 K comes from phonons under 6.7 meV.", "The mean free path, weighted by the current, is 2.09 nm. That is so short that a real crystal's resistivity would begin to saturate, below this value. A square wire 8 nm wide along an edge of the cubic cell would have 197 μΩ cm, if its walls scatter every electron diffusely. Wires in other directions may differ: in our two tests on cubic metals, they gave up to 7% more in NiAl, and about twice as much in ReO₃.", "By Drude's formula, the resistivity is scaled from the plasma energy on the Fermi surface's mesh to the converged one. The mean free path isn't scaled, and its change with the mesh isn't given. With an eighth of the points on the mesh for the Fermi surface, the resistivity comes out within 1%, and the wire's differs by under 1%. The density of states on the mesh for the Fermi surface is 20% above the converged one, so λ is probably about as much too high. The figure that is given for the states at the Fermi level is the converged one, and not the mesh's. These numbers are from the run at 16, 31 and 171 Å.", "The Fermi level lies on a narrow peak, where the density of states is 99% above its mean over about 0.2 eV either way. The smeared phonons don't feel that peak, and scattering would wash it out, so λ may be too high."], "on_the_method": {"known_error": "In our tests it gave 0.35 to 1.6 times the measured resistivities of 37 compounds, and typically 0.85 times. Those runs had passed the checks that this one failed."}}, "run_times": {"this_property": ["r²SCAN single point, 2 runs (14 atoms): 5 s (3×3×3 k-mesh) and 18 s (7×7×7 k-mesh) on 4 vCPUs (AMD EPYC).", "r²SCAN relaxation (14 atoms, 5×5×5 k-mesh, 2 steps): 12 s on 16 vCPUs (Intel Xeon).", "r²SCAN DFPT electron–phonon coupling with its ground state, Boltzmann resistivity and Eliashberg equations, 3 runs (14 atoms, 4×4×4 k-mesh, 2×2×2 q-mesh): from 12 min (12×12×12 fine k- and q-mesh) to 20 min (22×22×22 fine k- and q-mesh) on 60 vCPUs (AMD EPYC), summing to 48 min.", "Together these used 48 vCPU-hours."]}}